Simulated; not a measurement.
{"formula": "Li2SiF6", "space_group": "P321", "property": "elastic stiffness", "method": {"name": "r²SCAN, from the stresses under strains of about 1% with the atoms relaxed, at 0 K", "program": "dft", "known_error": "In our tests of r²SCAN on semiconductors and insulators without moments, the bulk modulus was typically 6% from the measured one (167 crystals), and the shear modulus 4%, mostly too high (57)."}, "notes": ["The constants are the independent ones, in Voigt's notation, with x along a and y in the plane of a and b.", "The first three moduli are a polycrystal's, as Hill's means of Reuss's and Voigt's bounds, and they give the sound speeds and the Debye temperature. The hydrostatic bulk modulus is a single crystal's, in the limit of zero pressure. The minimum conductivity is Cahill's estimate of what vibrations alone would carry in the same solid fully disordered, at high temperature, and isn't the crystal's.", "An elastically stable crystal can still have unstable vibrations.", "The remaining notes are on the crystal's structure and ground state.", "The gap of a halide in r²SCAN is typically 25 to 35% too narrow, by our tests."], "structure": {"cell": {"a": 8.164, "c": 4.505}, "sites": [["Li", "3e", 0.3681, 0, 0], ["Li", "3f", 0.7028, 0, 0.5], ["Si", "1a", 0, 0, 0], ["Si", "2d", "1/3", "2/3", 0.5114], ["F", "6g", 0.0943, 0.197, 0.7869], ["F", "6g", 0.1372, 0.5823, 0.7261], ["F", "6g", 0.2261, 0.4697, 0.2972]], "relaxed_in": "r²SCAN", "starting_structure": "a calculated one from the Materials Project"}, "values": {"bulk_modulus_GPa": 53.3, "shear_modulus_GPa": 31.1, "young_modulus_GPa": 78.1, "poisson_ratio": 0.26, "elastically_stable": true, "elastic_constants_GPa": {"C11": 109, "C12": 37.1, "C13": 27.7, "C33": 83.1, "C44": 26.1, "C14": -1.0}, "density_g_per_cm3": 2.99, "hydrostatic_bulk_modulus_GPa": 52.6, "bulk_modulus_bounds_GPa": [52.6, 54.0], "shear_modulus_bounds_GPa": [30.7, 31.6], "universal_anisotropy_index": 0.17, "bulk_over_shear_modulus": 1.71, "young_moduli_along_x_y_z_GPa": [92.0, 92.0, 72.6], "linear_compressibilities_along_x_y_z_per_TPa": [5.22, 5.22, 8.55], "longitudinal_sound_speed_km_per_s": 5.63, "transverse_sound_speed_km_per_s": 3.23, "mean_sound_speed_km_per_s": 3.58, "debye_temperature_K": 502, "minimum_lattice_thermal_conductivity_W_per_m_K": 1.5}, "measured": ["Measured: density 2.8 g/cm³ (hexagonal)."], "ground_state": {"method": "r²SCAN", "program": "dft", "energy_above_hull_meV_per_atom": 0, "magnetic_order": "none"}, "run_times": {"this_property": ["r²SCAN relaxation in a fixed cell for the elastic constants, 5 runs (27 atoms, 84 k-points): from 11 s (3 steps) to 23 s (4 steps) on 16 vCPUs (AMD EPYC), summing to 98 s."]}}